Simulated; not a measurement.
{"formula": "HfS2", "space_group": "Fd-3m", "property": "point defect", "of": {"defect": "interstitial Hf"}, "method": {"name": "HSE06 supercell at one k-point, with the atoms held where r²SCAN left them after a search in PBEsol, and corrected for its size", "program": "VASP 6.6.1, with our DFT code for the band gap and the permittivities, and pydefect 0.10.1 for the correction"}, "notes": ["Where Hf has a partly filled d or f shell, its levels are less sure, since its structures and spins come from semilocal functionals, and a hybrid too can misplace such a shell.", "Each charge's spin was chosen at a k-point that splits degenerate levels, and in PBEsol unless another came close there, so a higher one may be the true one. Only the nearest neighbours are listed, so longer bonds may be left out."], "caution": "Some of these results are doubtful; see the notes after them.", "values": {"host_band_gap_eV": 1.43, "stable_charges": null, "transition_levels": [{"charges": "+4/+3", "above_valence_band_eV": null, "below_conduction_band_eV": null}, {"charges": "+3/+2", "above_valence_band_eV": null, "below_conduction_band_eV": null}, {"charges": "+2/+1", "above_valence_band_eV": null, "below_conduction_band_eV": null}, {"charges": "+1/0", "above_valence_band_eV": null, "below_conduction_band_eV": null}]}, "structure": {"origin_choice": 2, "cell": {"a": 10.359}, "sites": [["Hf", "16c", 0, 0, 0], ["S", "32e", 0.246, 0.246, 0.246]], "relaxed_in": "r²SCAN", "starting_structure": "a calculated one from the Alexandria database"}, "ground_state": {"method": "r²SCAN", "program": "our DFT code", "energy_above_hull_meV_per_atom": 9, "magnetic_order": "none"}, "notes_on_the_results": {"notes": ["Charges from +4 to −2 were calculated, in a supercell of 48 atoms whose images lie 10.4 Å apart. There, at one mean-value k-point, away from Γ, VASP relaxed 23 defect structures with PBEsol, and then, with r²SCAN, the best at each charge that the defect held. A relaxation stops, often at its first step in the second functional, once it is predicted to gain under 4 meV more in the first or 8 meV in the second, and that gain is counted. One that runs out of steps may have up to 50 meV left. The size correction (after Kumagai and Oba) uses a static permittivity of 34.", "VASP then ran HSE06 on five of the defect's structures and on the perfect cell, with the atoms held. Those are the states that were stable in r²SCAN or might become so, with any other spin that lay lowest in PBEsol but that neither of the two could hold, and the hybrid hasn't tested any other charge. The valence-band top is the perfect cell's highest level, moved by r²SCAN's step from its k-point to the true top, and the gap of 1.4 eV is HSE06's by our DFT code. These values leave out spin–orbit coupling, which narrows the ground state's gap by 0.05 eV.", "A carrier is widely spread in the hybrid. In so small a cell its exchange with itself and the size correction then make its level too deep, so that isn't settled.", "As the Fermi level rises through the gap, the defect's charge seems to go from +4 to +3, then +2, then +1, then 0. (+4/+3) isn't settled, and came out 1.35 eV above the valence-band top and 0.08 eV below the conduction-band bottom. (+3/+2) isn't settled, and came out 1.41 eV above the valence-band top and 0.02 eV below the conduction-band bottom. (+2/+1) isn't settled: at a charge of +1, a further electron may well be held like the one before it, but this method can't show by how much. (+1/0) isn't settled: at a charge of +1, a further electron may well be held like the one before it, but this method can't show by how much. It isn't known whether the defect can turn negative.", "Counting from the valence-band top, the study from r²SCAN's energies, in the same gap, has (+4/+3) shallow, about 0.069 eV from the conduction-band bottom by a hydrogen-like model; (+3/+2) shallow, about 0.039 eV from the conduction-band bottom by a hydrogen-like model; (+2/+1) shallow, about 0.017 eV from the conduction-band bottom by a hydrogen-like model; (+1/0) shallow, under 0.01 eV from the conduction-band bottom by a hydrogen-like model.", "At a charge of +4, it has 6 S at 2.55 Å. At a charge of +3, with one unpaired electron and 66% of the atoms' spin on five Hf, it has 6 S at 2.56 Å. At a charge of +2, with two unpaired electrons and 48% of the atoms' spin on four Hf, it has 6 S at 2.57 Å.", "At a charge of +2 a carrier has a wide orbital, which in so small a cell gains up to 0.12 eV too much by exchange with itself, so it may be bound that much less.", "These further numbers aren't settled. By HSE06's own states, at +4, +3, +2, +1 and 0, (+1/0) lies 0.12 eV inside the conduction band, and (+2/+1) lies 0.15 eV inside the conduction band. The energy of so spread an electron depends on the cell. At its one k-point, the perfect crystal's lowest empty level lies 0.53 eV above the conduction-band bottom, and the electron gains up to 0.12 eV by exchange with itself.", "The remaining notes are on the crystal's structure and ground state.", "The crystal lies 9 meV per atom above another structure of this formula, one from the Materials Project in space group P-3m1.", "At its size, the gap in r²SCAN is typically 20 to 40% too narrow, by our tests, and can be under half the real one."], "on_the_method": {"known_error": "This sort of defect wasn't checked systematically, but donors' levels deeper than 0.1 eV were 0.3 eV from measured ones on average, and anion vacancies' 0.5 eV."}}, "run_times": {"this_property": ["Our DFT code, HSE06 single point (12 atoms, 4×4×4 k-mesh): 33 s on 16 vCPUs (AMD EPYC).", "Our DFT code, r²SCAN single point with band energies (12 atoms, 4×4×4 k-mesh, bands at 4 k-points): 11 s on 4 vCPUs (AMD EPYC).", "Our DFT code, r²SCAN DFPT Γ-point phonons, permittivity and Born charges with their ground state (12 atoms, 5×5×5 k-mesh, further k-points of its own for the field's response): 56 s on 16 vCPUs (AMD EPYC).", "pydefect, finite-size charge corrections, 29 runs: 2 to 3 s each on 4 vCPUs, summing to 72 s.", "Its runs, timed or not, include those on the perfect crystal, and the semilocal search for the defect's structures."]}}